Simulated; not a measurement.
{"formula": "LiBrO4·3H2O", "space_group": "P6_3mc", "property": "Seebeck coefficient against doping and temperature", "of": {"carriers": "holes"}, "method": {"name": "Boltzmann equation at a constant relaxation time, on HSE06's bands with spin–orbit coupling, as our own script fitted them to its levels and r²SCAN's", "program": "The DFT code and BoltzTraP2 26.3.1", "known_error": "In our only tests with gaps over 1 eV in r²SCAN, on three oxides and TiCoSb, whose gaps reach 2.2 eV, it fell short of all 14 measured coefficients, typically by a third."}, "notes": ["BoltzTraP2 interpolated the bands from 43 k-points that symmetry leaves distinct, and misses further points near the edges by about 4 meV.", "Each mass is that of one parabolic band with as many holes and the same conductivity or Seebeck coefficient.", "While one sign of carrier conducts, the coefficient depends on how the relaxation time changes with energy, and not on its length. The second set of values has scattering in proportion to the density of states, which in doped crystals missed measurements by more, nearly always falling short, and sometimes had the wrong sign.", "Doping only moves the Fermi level in the static crystal's bands, which is crude at 10²¹ per cm³. Phonon drag and polarons are left out, and whether the crystal can be so doped or so heated isn't calculated.", "The remaining notes are on the crystal's structure and ground state.", "The gap in r²SCAN+rVV10 is typically 20 to 30% too narrow, by our tests."], "caution": "Some of these results are doubtful; see the notes after them.", "structure": {"cell": {"a": 7.719, "c": 5.309}, "sites": [["Li", "2a", 0, 0, 0], ["H", "12d", 0.0652, 0.3301, 0.2463], ["Br", "2b", "1/3", "2/3", 0.7861], ["O", "2b", "1/3", "2/3", 0.0908], ["O", "6c", 0.1209, 0.8791, 0.2498], ["O", "6c", 0.4475, 0.5525, 0.6802]], "relaxed_in": "r²SCAN+rVV10", "starting_structure": "a measured one from the Crystallography Open Database"}, "values": {"net_doping_per_cm3": [1e+18, 1e+19, 1e+20, 1e+21], "seebeck_coefficient_microvolt_per_K": {"300 K": [730, 532, 333, 131], "600 K": [804, 606, 408, 215], "900 K": [851, 652, 454, 258]}, "seebeck_coefficient_with_scattering_by_density_of_states_microvolt_per_K": {"300 K": [724, 526, 325, 106], "600 K": [761, 562, 364, 162], "900 K": [801, 603, 404, 206]}, "seebeck_coefficient_by_axis_microvolt_per_K": {"a": {"300 K": [805, 607, 412, 240], "600 K": [885, 687, 488, 288], "900 K": [910, 712, 513, 314]}, "c": {"300 K": [726, 527, 328, 122], "600 K": [794, 596, 397, 203], "900 K": [839, 641, 443, 247]}}, "conductivity_over_relaxation_time_1e18_per_ohm_m_s": {"300 K": [0.0061, 0.061, 0.61, 5.5], "600 K": [0.0043, 0.043, 0.42, 3.9], "900 K": [0.0031, 0.031, 0.31, 2.9]}, "conductivity_over_relaxation_time_by_axis_1e18_per_ohm_m_s": {"a": {"300 K": [0.00053, 0.0053, 0.053, 0.61], "600 K": [0.00075, 0.0075, 0.075, 0.79], "900 K": [0.00076, 0.0076, 0.076, 0.76]}, "c": {"300 K": [0.017, 0.17, 1.7, 15], "600 K": [0.011, 0.11, 1.1, 10], "900 K": [0.0078, 0.078, 0.78, 7.3]}}, "fermi_level_below_the_valence_band_top_eV": {"300 K": [-0.17, -0.11, -0.05, 0.02], "600 K": [-0.39, -0.27, -0.15, -0.02], "900 K": [-0.64, -0.46, -0.28, -0.09]}, "conductivity_mass_in_electron_masses": {"300 K": [4.6, 4.6, 4.6, 5.1], "600 K": [6.6, 6.6, 6.7, 7.3], "900 K": [9.0, 9.0, 9.1, 9.6]}, "seebeck_mass_in_electron_masses": {"300 K": [6.3, 6.3, 6.1, 5.0], "600 K": [5.6, 5.6, 5.5, 5.5], "900 K": [5.3, 5.3, 5.3, 5.2]}, "highest_power_factor_over_relaxation_time_1e10_W_per_m_K2_s": {"300 K": 11, "600 K": 18, "900 K": 20}, "doping_at_that_power_factor_per_cm3": {"300 K": 5e+20, "600 K": 1e+21, "900 K": 1e+21}, "seebeck_coefficient_at_that_power_factor_microvolt_per_K": {"300 K": 188, "600 K": 215, "900 K": 258}, "gap_of_these_bands_eV": 5.6}, "ground_state": {"method": "r²SCAN+rVV10", "program": "dft", "energy_above_hull_meV_per_atom": 93, "magnetic_order": "none"}, "notes_on_the_results": {"notes": ["The bands are r²SCAN's, corrected by a fit to HSE06's own levels at 39 k-points. Near the edges the fit misses a point that is left out of it by about 5 meV, on average.", "The bands have a gap of 5.60 eV, against a gap of 4.10 eV in r²SCAN with spin–orbit coupling.", "Within 0.3 eV of their top, the valence bands have maxima at K (one valley), at M (3 valleys, 0.09 eV lower), at Γ (one valley, 0.12 eV lower), at Γ (one valley, shared by 2 bands, 0.19 eV lower) and further off at other points. Valleys with a barrier of under 15 meV between them count as one.", "The values without an axis are for grains of all orientations side by side. It can conduct under 5% as well in the plane of a and b as it does at best, so the coefficient there is of little use.", "The highest power factor is sought among the dopings of 10¹⁷ to 10²¹ per cm³ that give the coefficient the carriers' own sign, and leave the Fermi level within 0.5 eV of the gap. At 600 and 900 K it is still rising at one of those limits.", "The remaining notes are on the crystal's structure and ground state.", "Its volume ends 7% smaller than in the measured structure from which it began. The calculation leaves out thermal and zero-point expansion."]}, "run_times": {"this_property": ["r²SCAN single point, 2 runs (30 atoms): 11 s (45 k-points) and 18 s (175 k-points) on 4 vCPUs (AMD EPYC).", "r²SCAN single point with band energies (30 atoms, 45 k-points, bands at 43 k-points): 10 s on 16 vCPUs (AMD EPYC).", "r²SCAN single point with band energies (30 atoms, 45 k-points, bands at 8 k-points): 14 s on 4 vCPUs (AMD EPYC).", "r²SCAN+SOC single point with band energies, 3 runs (30 atoms, 45 k-points): from 17 s (bands at 9 k-points) to 77 s (bands at 54 k-points) on 16 vCPUs (Intel Xeon), summing to 2.1 min.", "Gaussian-process model of a hybrid's correction to the bands, 3 runs: 1 to 2 s each on 4 vCPUs (AMD EPYC), summing to 5 s.", "HSE06+SOC single point with band energies, 3 runs (30 atoms, 36 k-points, light settings): from 3.3 min to 3.9 min (both of those: bands at 9 k-points) on 32 vCPUs (Intel Xeon), summing to 11 min.", "BoltzTraP2, band interpolation and Boltzmann transport (30 atoms, 28 bands, 43 irreducible k-points): 7 s on 4 vCPUs (AMD EPYC).", "BoltzTraP2, band interpolation and search for valleys (30 atoms, 28 bands, 43 irreducible k-points): 2 s on 4 vCPUs (AMD EPYC).", "Together these used 6.3 vCPU-hours."]}}